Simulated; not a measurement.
{"formula": "CaV2(HPO4)(PO4)2", "space_group": "P2_1/c", "property": "Bader charges", "method": {"name": "r²SCAN+U (U = 1 eV on V), with Bader's analysis of the density", "program": "our DFT code", "known_error": "In our tests on over 100 crystals, our DFT code's and VASP's mean charges of an element differed by 0.01 e in the median, and by about 0.3 e at most, in perchlorates, where our DFT code's match a calculation with all the electrons."}, "notes": ["Sites are numbered by element in the order of the structure's list, and are given only where an element's atoms differ by 0.05 e or more.", "A Bader charge is not an oxidation state: in a salt it's usually smaller, and in an alloy it also counts how the atoms share the space.", "Our own script averages the atoms' charges, and gives any maximum of the density on a bond between two like atoms of a non-metal or metalloid to those atoms.", "The remaining notes are on the crystal's structure and ground state.", "In our tests on oxides, the gap in r²SCAN with a U missed measured ones by 0.5 eV on average, and was about as often too wide as too narrow.", "r²SCAN+U can choose the wrong magnetic order, or give one to a crystal that really has none."], "values": {"mean_charges_e": {"Ca": 1.68, "V": 2.07, "H": 0.66, "P": 3.89, "O": -1.51}, "charges_of_unlike_sites_e": {"O1": -1.52, "O2": -1.5, "O3": -1.56, "O4": -1.49, "O5": -1.52, "O6": -1.5, "O7": -1.51, "O8": -1.51, "O9": -1.48, "O10": -1.53, "O11": -1.52, "O12": -1.47}, "mean_basin_volumes_Å3": {"Ca": 11.8, "V": 8.1, "H": 1.2, "P": 2.8, "O": 14.1}}, "structure": {"cell": {"a": 6.353, "b": 20.133, "c": 8.951, "beta": 133.67}, "sites": [["Ca", "4e", 0.2095, 0.0785, 0.064], ["V", "4e", 0.336, 0.0973, 0.7366], ["V", "4e", 0.345, 0.7093, 0.4079], ["H", "4e", 0.3292, 0.0672, 0.4166], ["P", "4e", 0.1435, 0.2488, 0.0848], ["P", "4e", 0.1637, 0.5496, 0.2832], ["P", "4e", 0.2931, 0.6231, 0.88], ["O", "4e", 0.0149, 0.1052, 0.7235], ["O", "4e", 0.0083, 0.7029, 0.3775], ["O", "4e", 0.0497, 0.5208, 0.3727], ["O", "4e", 0.0766, 0.7102, 0.1097], ["O", "4e", 0.0928, 0.0788, 0.4293], ["O", "4e", 0.3189, 0.6022, 0.727], ["O", "4e", 0.3225, 0.2017, 0.0726], ["O", "4e", 0.3397, 0.5001, 0.2743], ["O", "4e", 0.3536, 0.1995, 0.7657], ["O", "4e", 0.3783, 0.6934, 0.949], ["O", "4e", 0.3922, 0.6055, 0.4333], ["O", "4e", 0.5054, 0.5757, 0.0737]], "relaxed_in": "r²SCAN+U (U = 1 eV on V)", "starting_structure": "a calculated one from the Materials Project"}, "ground_state": {"method": "r²SCAN+U", "program": "our DFT code", "energy_above_hull_meV_per_atom": 2, "magnetic_order": "antiferromagnetic"}, "run_times": {"this_property": ["Our DFT code, r²SCAN+U single point with Bader charges (76 atoms, 60 k-points, spin-polarised): 6.1 min on 16 vCPUs (AMD EPYC)."]}}